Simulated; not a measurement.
{"series": "Ions by the loss of H from TaH2Fₙ, in the gas", "what_changes": "the number of F ligands, n", "about": "These values are gathered from the members' own records, and the series may have further members that aren't given here. A pair of members is compared in the methods that have both. The methods disagree on it if two put it in opposite orders, each by more than any stated margin, and it's otherwise too close to tell if one is within that margin. Signs are counted likewise. A percentage is null where the mean size is within the margin. Agreement between methods doesn't show that they're right.", "quantities": [{"quantity": "the threshold at 0 K of dissociative attachment, with the electron on what is lost, in eV", "methods_and_checks": ["A threshold is the least energy that an electron has to bring for the parts at rest, with no barrier or resonance calculated, and a negative one means that the step gives out energy. Single points in PySCF, in a triple-zeta basis with diffuse functions (quadruple zeta for CCSD(T)), on ωB97X-D3(BJ) structures, with a shared spin–orbit shift and, unless the value is vertical, zero-point energy. A member may never have been made. Each ion has the lowest form that any start reached. Other isomers weren't searched for, and may lie lower. Thresholds of attachment aren't checked against measurements."], "members": [{"member": "e⁻ + TaH2 → TaH + H⁻", "note": "The methods disagree on the spin of TaH: the quintet is lower in PBE0-D3(BJ) and r²SCAN-D4, by up to 0.21 eV. The relaxed TaH is taken as the triplet in every method. The doublet of TaH2 lies too close to its quartet to be sure of its spin.", "ωB97M-V": 1.96, "PBE0-D3(BJ)": 2.37, "r²SCAN-D4": 2.23, "B2GP-PLYP-D3(BJ)": 2.19, "CCSD(T)": 1.97}, {"member": "e⁻ + TaH2F → TaHF + H⁻", "note": "The doublet of TaHF lies too close to its quartet to be sure of its spin.", "ωB97M-V": 2.59, "PBE0-D3(BJ)": 2.62, "r²SCAN-D4": 2.6, "B2GP-PLYP-D3(BJ)": 2.77, "CCSD(T)": 2.58}, {"member": "e⁻ + TaH2F2 → TaHF2 + H⁻", "note": "The singlet of TaHF2 lies too close to its triplet to be sure of its spin.", "ωB97M-V": 2.33, "PBE0-D3(BJ)": 2.34, "r²SCAN-D4": 2.31, "B2GP-PLYP-D3(BJ)": 2.48, "CCSD(T)": 2.32}, {"member": "e⁻ + TaH2F3 → TaHF3 + H⁻", "ωB97M-V": 2.02, "PBE0-D3(BJ)": 2.14, "r²SCAN-D4": 2.15, "B2GP-PLYP-D3(BJ)": 2.27, "CCSD(T)": 2.11}], "agreement": {"margin": 0.05, "all methods": {"on_each_member's_sign": {"agree": 4, "disagree": 0}, "on_each_pair's_order": {"agree": 4, "disagree": 1, "too_close_to_tell": 1}}, "PBE0-D3(BJ) against ωB97M-V": {"on_each_member's_sign": {"agree": 4, "disagree": 0}, "on_each_pair's_order": {"agree": 4, "disagree": 1, "too_close_to_tell": 1}, "mean_difference": 0.143, "mean_absolute_difference_as_percent_of_the_mean_size": 6.4, "mean_absolute_difference_in_changes_between_members_as_percent_of_their_mean_size": 58.6}, "r²SCAN-D4 against ωB97M-V": {"on_each_member's_sign": {"agree": 4, "disagree": 0}, "on_each_pair's_order": {"agree": 5, "disagree": 1}, "mean_difference": 0.0975, "mean_absolute_difference_as_percent_of_the_mean_size": 4.8, "mean_absolute_difference_in_changes_between_members_as_percent_of_their_mean_size": 45.0}, "B2GP-PLYP-D3(BJ) against ωB97M-V": {"on_each_member's_sign": {"agree": 4, "disagree": 0}, "on_each_pair's_order": {"agree": 6, "disagree": 0}, "mean_difference": 0.203, "mean_absolute_difference_as_percent_of_the_mean_size": 9.1, "mean_absolute_difference_in_changes_between_members_as_percent_of_their_mean_size": 15.9}, "CCSD(T) against ωB97M-V": {"on_each_member's_sign": {"agree": 4, "disagree": 0}, "on_each_pair's_order": {"agree": 6, "disagree": 0}, "mean_difference": 0.02, "mean_absolute_difference_as_percent_of_the_mean_size": 1.3, "mean_absolute_difference_in_changes_between_members_as_percent_of_their_mean_size": 14.5}}}, {"quantity": "the threshold at 0 K of dissociative ionisation, in eV", "methods_and_checks": ["A threshold is the least energy that an electron has to bring for the parts at rest, with no barrier or resonance calculated, and a negative one means that the step gives out energy. Single points in PySCF, in a triple-zeta basis with diffuse functions (quadruple zeta for CCSD(T)), on ωB97X-D3(BJ) structures, with a shared spin–orbit shift and, unless the value is vertical, zero-point energy. A member may never have been made. Each ion has the lowest form that any start reached. Other isomers weren't searched for, and may lie lower. The check that follows covers only the members that are marked as within it. On 16 measured thresholds of dissociative ionisation (of halomethanes, three hydrides and three carbonyls), ωB97M-V is off by a mean of 0.25 eV (2.1%), which passes the limit of 3% that was set beforehand, as do its trends."], "members": [{"member": "e⁻ + TaH2 → TaH⁺ + H + 2 e⁻", "note": "The doublet of TaH2 lies too close to its quartet to be sure of its spin.", "ωB97M-V": 10.05, "PBE0-D3(BJ)": 10.05, "r²SCAN-D4": 10.12, "B2GP-PLYP-D3(BJ)": 9.92, "CCSD(T)": 10.01}, {"member": "e⁻ + TaH2F → TaHF⁺ + H + 2 e⁻", "ωB97M-V": 10.87, "PBE0-D3(BJ)": 10.8, "r²SCAN-D4": 10.84, "B2GP-PLYP-D3(BJ)": 10.77, "CCSD(T)": 10.86}, {"member": "e⁻ + TaH2F2 → TaHF2⁺ + H + 2 e⁻", "ωB97M-V": 11.21, "PBE0-D3(BJ)": 11.09, "r²SCAN-D4": 11.1, "B2GP-PLYP-D3(BJ)": 11.09, "CCSD(T)": 11.2}, {"member": "e⁻ + TaH2F3 → TaHF3⁺ + H + 2 e⁻", "ωB97M-V": 10.46, "PBE0-D3(BJ)": 10.37, "r²SCAN-D4": 10.43, "B2GP-PLYP-D3(BJ)": 10.39, "CCSD(T)": 10.47}], "agreement": {"margin": 0.05, "all methods": {"on_each_member's_sign": {"agree": 4, "disagree": 0}, "on_each_pair's_order": {"agree": 6, "disagree": 0}}, "PBE0-D3(BJ) against ωB97M-V": {"on_each_member's_sign": {"agree": 4, "disagree": 0}, "on_each_pair's_order": {"agree": 6, "disagree": 0}, "mean_difference": -0.07, "mean_absolute_difference_as_percent_of_the_mean_size": 0.7, "mean_absolute_difference_in_changes_between_members_as_percent_of_their_mean_size": 9.8}, "r²SCAN-D4 against ωB97M-V": {"on_each_member's_sign": {"agree": 4, "disagree": 0}, "on_each_pair's_order": {"agree": 6, "disagree": 0}, "mean_difference": -0.025, "mean_absolute_difference_as_percent_of_the_mean_size": 0.6, "mean_absolute_difference_in_changes_between_members_as_percent_of_their_mean_size": 13.9}, "B2GP-PLYP-D3(BJ) against ωB97M-V": {"on_each_member's_sign": {"agree": 4, "disagree": 0}, "on_each_pair's_order": {"agree": 6, "disagree": 0}, "mean_difference": -0.105, "mean_absolute_difference_as_percent_of_the_mean_size": 1.0, "mean_absolute_difference_in_changes_between_members_as_percent_of_their_mean_size": 5.1}, "CCSD(T) against ωB97M-V": {"on_each_member's_sign": {"agree": 4, "disagree": 0}, "on_each_pair's_order": {"agree": 6, "disagree": 0}, "mean_difference": -0.0125, "mean_absolute_difference_as_percent_of_the_mean_size": 0.2, "mean_absolute_difference_in_changes_between_members_as_percent_of_their_mean_size": 3.9}}}, {"quantity": "the threshold at 0 K of dissociative attachment, with the electron on what remains, in eV", "methods_and_checks": ["A threshold is the least energy that an electron has to bring for the parts at rest, with no barrier or resonance calculated, and a negative one means that the step gives out energy. Single points in PySCF, in a triple-zeta basis with diffuse functions (quadruple zeta for CCSD(T)), on ωB97X-D3(BJ) structures, with a shared spin–orbit shift and, unless the value is vertical, zero-point energy. A member may never have been made. Each ion has the lowest form that any start reached. Other isomers weren't searched for, and may lie lower. Thresholds of attachment aren't checked against measurements."], "members": [{"member": "e⁻ + TaH2 → TaH⁻ + H", "note": "The doublet of TaH2 lies too close to its quartet to be sure of its spin.", "ωB97M-V": 2.02, "PBE0-D3(BJ)": 2.07, "r²SCAN-D4": 2.14, "B2GP-PLYP-D3(BJ)": 2.05, "CCSD(T)": 1.89}, {"member": "e⁻ + TaH2F → TaHF⁻ + H", "note": "In the reference determinant of B2GP-PLYP-D3(BJ), TaHF⁻ is a mixture of spins (⟨S²⟩ is 2.18, against 2.00 for a pure triplet), which makes B2GP-PLYP-D3(BJ) less sure.", "ωB97M-V": 2.18, "PBE0-D3(BJ)": 2.26, "r²SCAN-D4": 2.41, "B2GP-PLYP-D3(BJ)": 2.21, "CCSD(T)": 2.09}, {"member": "e⁻ + TaH2F2 → TaHF2⁻ + H", "ωB97M-V": 2.25, "PBE0-D3(BJ)": 2.19, "r²SCAN-D4": 2.25, "B2GP-PLYP-D3(BJ)": 2.15, "CCSD(T)": 2.08}, {"member": "e⁻ + TaH2F3 → TaHF3⁻ + H", "ωB97M-V": 1.54, "PBE0-D3(BJ)": 1.67, "r²SCAN-D4": 1.82, "B2GP-PLYP-D3(BJ)": 1.56, "CCSD(T)": 1.49}], "agreement": {"margin": 0.05, "all methods": {"on_each_member's_sign": {"agree": 4, "disagree": 0}, "on_each_pair's_order": {"agree": 5, "disagree": 1}}, "PBE0-D3(BJ) against ωB97M-V": {"on_each_member's_sign": {"agree": 4, "disagree": 0}, "on_each_pair's_order": {"agree": 5, "disagree": 1}, "mean_difference": 0.05, "mean_absolute_difference_as_percent_of_the_mean_size": 4.0, "mean_absolute_difference_in_changes_between_members_as_percent_of_their_mean_size": 26.2}, "r²SCAN-D4 against ωB97M-V": {"on_each_member's_sign": {"agree": 4, "disagree": 0}, "on_each_pair's_order": {"agree": 5, "disagree": 1}, "mean_difference": 0.158, "mean_absolute_difference_as_percent_of_the_mean_size": 7.9, "mean_absolute_difference_in_changes_between_members_as_percent_of_their_mean_size": 41.5}, "B2GP-PLYP-D3(BJ) against ωB97M-V": {"on_each_member's_sign": {"agree": 4, "disagree": 0}, "on_each_pair's_order": {"agree": 5, "disagree": 1}, "mean_difference": -0.005, "mean_absolute_difference_as_percent_of_the_mean_size": 2.3, "mean_absolute_difference_in_changes_between_members_as_percent_of_their_mean_size": 17.5}, "CCSD(T) against ωB97M-V": {"on_each_member's_sign": {"agree": 4, "disagree": 0}, "on_each_pair's_order": {"agree": 5, "disagree": 0, "too_close_to_tell": 1}, "mean_difference": -0.11, "mean_absolute_difference_as_percent_of_the_mean_size": 5.5, "mean_absolute_difference_in_changes_between_members_as_percent_of_their_mean_size": 17.5}}}]}